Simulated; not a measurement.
{"formula": "Pt3Se4", "space_group": "Fd-3m", "property": "band gap", "method": {"name": "HSE06, without phonons or spin–orbit coupling, but for the values that name the coupling", "program": "dft", "known_error": "In our tests HSE06 closed several narrow gaps, of up to 0.3 eV, and an optical one of 0.75 eV. A zero can also be false where the real crystal has a lower symmetry."}, "notes": ["The calculation keeps the crystal's symmetry, so it could miss a gap that needs orbitals or charges to order, or atoms to pair."], "values": {"band_gap_eV": 0.0, "band_gap_with_spin_orbit_eV": 0.0}, "structure": {"origin_choice": 2, "cell": {"a": 10.526}, "sites": [["Pt", "8a", 0.125, 0.125, 0.125], ["Pt", "16d", 0.5, 0.5, 0.5], ["Se", "32e", 0.2599, 0.2599, 0.2599]], "relaxed_in": "r²SCAN", "starting_structure": "a guess, made by putting other elements into another crystal's structure, and relaxing or resizing it with learned potentials"}, "ground_state": {"method": "r²SCAN", "program": "dft", "energy_above_hull_meV_per_atom": 86, "band_gap_eV": 0.0, "band_gap_with_spin_orbit_eV": 0.0, "magnetic_order": "none"}, "notes_on_the_results": {"notes": ["The valence and conduction bands overlap, by at least 0.47 eV.", "When HSE06 is made self-consistent with spin–orbit coupling, any gap is still under 0.05 eV.", "The remaining notes are on the crystal's structure and ground state.", "Another structure of this formula, one built by analogy with a form of Pt₃Te₄, in space group R-3m, lies 58 meV per atom below the crystal."]}, "run_times": {"this_property": ["HSE06 single point with band energies (14 atoms, 4×4×4 k-mesh, bands at 2 k-points): 33 s on 16 vCPUs (AMD EPYC).", "HSE06 single point (14 atoms, 4×4×4 k-mesh): 22 s on 16 vCPUs (AMD EPYC).", "HSE06+SOC single point with band energies (14 atoms, 4×4×4 k-mesh, bands at 2 k-points): 3.7 min on 32 vCPUs (AMD EPYC).", "Together these used 2.2 vCPU-hours."]}}